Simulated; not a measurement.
{"formula": "Zr3TaV8", "space_group": "R3m", "property": "magnetic ground state among collinear orders", "method": {"name": "r²SCAN", "program": "dft", "known_error": "On metals of V to Ni other than oxides and halides in our tests, it told rightly whether a magnet has a net moment or is an antiferromagnet in 82 of 96, made strong magnets' net moments 14% too large on average, and gave moments to 13 of 22 that have no magnetic order. Its competing phases and elements may have used any of our builds. Put on one zero, their energies agreed within 0.13 meV per atom in nine of ten, but about one magnetic run in fifty ended in another state."}, "notes": ["The moments are spins alone, and a site's is that within a sphere whose radius is about 0.4 of its atom's shortest bond.", "A label such as Zr1 counts that element's sites, in the structure's order.", "The values with spin–orbit coupling rest on a further run, with no atom moved and the spins started along c. All the others leave it out.", "Moments that are too large can reverse the polarisation's sign, as they do in iron.", "In our tests r²SCAN made most magnetic metals' net moments too large, a few by over half. A weak moment can be several times too large, and even a large one may not be real."], "caution": "Some of these results are doubtful; see the notes after them.", "values": {"magnetic_order": "ferrimagnetic", "kind_of_order_is_decided_in_this_method": false, "net_moment_μB_per_formula_unit": 2.74, "magnetisation_T": 0.16, "site_moments_μB": {"Zr1": -0.06, "Zr2": 0.11, "Zr3": 0.11, "Ta": -0.16, "V1": -0.86, "V2": -1.45, "V3": 0.71, "V4": 0.71}, "spin_polarisation_at_fermi_level_percent": -9, "with_spin_orbit": {"sizes_of_spin_moments_μB": {"Ta": 0.15, "V": {"from": 0.69, "to": 1.46}}, "net_spin_moment_μB_per_formula_unit": 2.54}, "without_it_on_the_same_k_points": {"sizes_of_spin_moments_μB": {"Ta": 0.16, "V": {"from": 0.69, "to": 1.46}}, "net_spin_moment_μB_per_formula_unit": 2.6}, "list_of_orders": [{"order": "the ground state's order (spins opposed in all of the V1–V3 pairs at 2.54 Å, all of the V1–V4 pairs at 2.54 Å, all of the V2–V4 pairs at 2.66 Å and none of the V3–V4 pairs at 4.36 Å)", "energy_meV_per_magnetic_atom": 0}, {"order": "spins opposed in 2/3 of the V1–V3 pairs at 2.54 Å, 2/3 of the V1–V4 pairs at 2.54 Å, 2/3 of the V2–V4 pairs at 2.66 Å and 2/3 of the V3–V4 pairs at 4.36 Å", "energy_meV_per_magnetic_atom": 2.5}, {"order": "spins opposed in 1/3 of the V1–V3 pairs at 2.54 Å, 1/3 of the V1–V4 pairs at 2.54 Å, 1/3 of the V2–V4 pairs at 2.66 Å and 2/3 of the V3–V4 pairs at 4.36 Å", "energy_meV_per_magnetic_atom": 3.4}]}, "structure": {"cell": {"a": 5.177, "c": 25.469}, "sites": [["Zr", "3a", 0, 0, 0], ["Zr", "3a", 0, 0, 0.1253], ["Zr", "3a", 0, 0, 0.5034], ["Ta", "3a", 0, 0, 0.6263], ["V", "3a", 0, 0, 0.3137], ["V", "3a", 0, 0, 0.8144], ["V", "9b", 0.1649, 0.8351, 0.9], ["V", "9b", 0.1693, 0.8307, 0.3938]], "relaxed_in": "r²SCAN", "starting_structure": "a calculated one from the Alexandria database"}, "ground_state": {"method": "r²SCAN", "program": "dft", "energy_above_hull_meV_per_atom": 73}, "notes_on_the_results": {"notes": ["By their coarse meshes of k-points, the list's energies can be several meV off.", "The polarisation is averaged over about 0.1 eV, and is negative since it favours the minority spin.", "The magnetic order is undecided, since the lowest states are too close to rank with confidence. One of them has a net moment of 1.6 μB per formula unit, and the values are for another. Spins are opposed in all of the V1–V3 pairs at 2.54 Å and in all of the V1–V4 pairs at 2.54 Å.", "This is the lowest state found from 48 collinear starts. The list's distances and energies, per V, are from rougher runs with fewer k-points, on the structure relaxed from parallel spins. Some spins of a parallel start turned over by themselves, so there is no relaxed parallel state to compare with. The list leaves out further states, from +3.4 up."]}}